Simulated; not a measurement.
{"formula": "RbOs2O6", "space_group": "Fd-3m", "property": "sound speeds, the Debye temperature, and rough estimates of the thermal conductivity", "method": {"name": "Christoffel's equation for sound, starting from the crystal as relaxed in optB86b-vdW", "program": "VASP 6.6.1", "run_in": "optB86b-vdW", "by_quantity": ["Debye temperature, longitudinal speed of sound, transverse speed of sound: optB86b-vdW, from the elastic constants"], "in_general": "The elastic constants, from strained cells in the ground state's own method, give the speeds and the Debye temperature. Cahill's model gives the conductivity of a glass, and Slack's formula a rough one for the crystal, with no scattering calculated and the anharmonicity guessed from Poisson's ratio. In our test on 51 measured crystals, with r²SCAN's elastic constants, Slack's was typically off by a factor of 2.6, either way. The ground state's own program gives the stresses. Our own scripts fit the elastic constants to them, and apply the published formulas."}, "structure": {"origin_choice": 2, "cell": {"a": 10.151}, "sites": [["Rb", "8a", 0.125, 0.125, 0.125], ["Os", "16d", 0.5, 0.5, 0.5], ["O", "48f", 0.4343, 0.125, 0.125]], "relaxed_in": "optB86b-vdW", "starting_structure": "a measured one from the Crystallography Open Database"}, "values": {"longitudinal_sound_speed_of_a_polycrystal_in_km/s": 5.9, "shear_sound_speed_of_a_polycrystal_in_km/s": 3.43, "Debye_mean_of_the_sound_speeds_in_km/s": 3.8, "highest_sound_speed_in_any_direction_in_km/s": 6.08, "lowest_sound_speed_in_any_direction_in_km/s": 3.12, "acoustic_impedance_of_a_polycrystal_in_MRayl": 42.1, "Debye_temperature_from_the_elastic_constants_in_K": 464, "least_lattice_thermal_conductivity_at_300_K_by_Cahill's_model_in_W/(m_K)": 1.03, "lattice_thermal_conductivity_at_300_K_by_Slack's_formula_in_W/(m_K)": null}, "notes_on_the_results": {"notes": ["Sound, from the elastic constants by VASP's optB86b-vdW: in a polycrystal 5.90 km/s lengthwise and 3.43 in shear, from a bulk modulus of 137 GPa, a shear modulus of 84.0 GPa and a density of 7.14 g/cm³. Its acoustic impedance is 42.1 MRayl.", "The three waves' speeds in km/s are 5.67, 3.65 and 3.65 along a. Over all directions they range from 3.12 to 6.08.", "Debye temperature: 464 K, from a mean speed of 3.80 km/s, which is over the single crystal's directions and weights the slowest waves most.", "Cahill's model gives 1.03 W/(m K) at 300 K for the conductivity that its lattice would have as a glass, which is roughly the least that it could have.", "In optB86b-vdW it is a metal, whose electrons carry and scatter heat, so Slack's estimate is left out."]}, "run_times": {"this_calculation": ["The learned potential PET-OMat, finite-difference Hessian to precondition DFT's relaxation, 2 runs (18 atoms): 9 s each on 4 vCPUs (AMD EPYC).", "VASP, optB86b-vdW relaxation in a fixed cell for the elastic constants, 2 runs (18 atoms, 8×8×8 k-mesh): 15 min (5 steps) and 20 min (4 steps) on 32 vCPUs.", "Together these used 19 vCPU-hours."]}}